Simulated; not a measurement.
{"formula": "C12H10CuN6O3", "space_group": "P-1", "property": "effective masses", "method": {"name": "r²SCAN+rVV10 without spin–orbit coupling or phonons, as the bare bands' conductivity masses, averaged over each edge's carriers at 300 K", "program": "The DFT code and BoltzTraP2 26.3.1"}, "notes": ["A carrier's mass is the harmonic mean over directions.", "The distance to the next band is the least at one k-point, among the states within 0.1 eV of the edge.", "The moments are held in their order, which a real crystal may have lost at 300 K. Another order, even of nearly the same energy, can halve or double a heavy mass.", "Values are capped at 50 mₑ. A heavier mass is only rough, and the interpolation's noise can make it far too light.", "Coordinates of k are in the reciprocal axes of the conventional cell.", "The remaining notes are on the crystal's structure and ground state.", "r²SCAN makes azides too stable beside N₂. So an azide can seem stable though the real one would release energy by giving off N₂.", "r²SCAN binds monovalent Cu in oxides too weakly against divalent Cu and the metal, by about 0.1 eV for each Cu atom in our test against measurement. So it makes Cu₂O unstable against CuO and Cu, though the real one is stable.", "Without a U, the gap in r²SCAN+rVV10 of a compound with moments on an open d shell can be several times too narrow.", "r²SCAN+rVV10 can choose the wrong magnetic order, or give one to a crystal that really has none."], "caution": "Some of these results are doubtful; see the notes after them.", "structure": {"cell": {"a": 7.272, "b": 8.705, "c": 10.481, "alpha": 77.73, "beta": 84.52, "gamma": 69.17}, "sites": [["Cu", "2i", 0.0967, 0.2682, 0.1407], ["C", "2i", 0.0393, 0.7782, 0.0901], ["C", "2i", 0.0742, 0.773, 0.5873], ["C", "2i", 0.1247, 0.2889, 0.8671], ["C", "2i", 0.1916, 0.3108, 0.7385], ["C", "2i", 0.2071, 0.8119, 0.4934], ["C", "2i", 0.2103, 0.8505, 0.8894], ["C", "2i", 0.212, 0.8417, 0.7476], ["C", "2i", 0.3468, 0.8676, 0.5303], ["C", "2i", 0.3442, 0.3742, 0.7079], ["C", "2i", 0.349, 0.8837, 0.6593], ["C", "2i", 0.3493, 0.3881, 0.9325], ["C", "2i", 0.4243, 0.4132, 0.8063], ["O", "2i", 0.1222, 0.8161, 0.1691], ["O", "2i", 0.3216, 0.9069, 0.9303], ["O", "2i", 0.342, 0.0135, 0.1853], ["N", "2i", 0.0753, 0.7897, 0.9588], ["N", "2i", 0.0768, 0.787, 0.7115], ["N", "2i", 0.2036, 0.327, 0.9617], ["N", "2i", 0.2289, 0.4161, 0.317], ["N", "2i", 0.2275, 0.4529, 0.4171], ["N", "2i", 0.2379, 0.3828, 0.2116], ["H", "2i", 0.0352, 0.2728, 0.4377], ["H", "2i", 0.1221, 0.2813, 0.6647], ["H", "2i", 0.1999, 0.7977, 0.3939], ["H", "2i", 0.2986, 0.9374, 0.1498], ["H", "2i", 0.3972, 0.3946, 0.608], ["H", "2i", 0.4044, 0.4157, 1.0142], ["H", "2i", 0.4528, 0.8972, 0.4587], ["H", "2i", 0.4563, 0.9245, 0.6937], ["H", "2i", 0.4572, 0.0245, 0.1344], ["H", "2i", 0.456, 0.5386, 0.2127]], "relaxed_in": "r²SCAN+rVV10", "starting_structure": "a measured one from the Crystallography Open Database"}, "values": {"electron_mass_mₑ": 41, "electron_masses_by_direction_mₑ": {"at 10° from c": 21, "at 26° from [11−1]": "over 50", "at 15° from the normal to the bc plane": "over 50"}, "electron_density_of_states_mass_mₑ": 19, "effective_density_of_conduction_states_at_300_K_per_cm3": 2.1e+21, "conduction_bottom_at": "zone-boundary point k = (0.5, 0.5, 0.5)", "distance_to_the_next_conduction_band_of_its_spin_eV": 0.02, "hole_mass_mₑ": 21, "hole_masses_by_direction_mₑ": {"along c": 7.3, "at 7° from a": "over 50", "at 3° from the normal to the ac plane": "over 50"}, "hole_density_of_states_mass_mₑ": 14, "effective_density_of_valence_states_at_300_K_per_cm3": 1.3e+21, "valence_top_at": "zone-boundary point k = (0.5, 0.5, 0)", "distance_to_the_next_valence_band_of_its_spin_eV": 0.31}, "ground_state": {"method": "r²SCAN+rVV10", "program": "dft", "energy_above_hull_meV_per_atom": 255, "magnetic_order": "antiferromagnetic", "kind_of_order_is_decided_in_this_method": false}, "notes_on_the_results": {"notes": ["Electrons, whose edge lies at the zone-boundary point k = (0.5, 0.5, 0.5): 20.7 mₑ at 10° from c, 59 at 26° from [11−1] and 130 at 15° from the normal to the bc plane, with a harmonic mean of 41.0. Their density-of-states mass, with all bands and valleys, is 18.9 mₑ. At the edge's own wavevector, the next band of its spin lies 0.13 eV higher. Among the states within 0.1 eV of the edge, that vertical distance falls to about 0.02 eV.", "Holes, whose edge lies at the zone-boundary point k = (0.5, 0.5, 0): 7.30 mₑ along c, 270 at 7° from a and 2300 at 3° from the normal to the ac plane, with a harmonic mean of 21.3. Their density-of-states mass, with all bands and valleys, is 14.0 mₑ. At the edge's own wavevector, the next band of its spin lies 0.40 eV lower. Among the states within 0.1 eV of the edge, that vertical distance falls to about 0.31 eV.", "HSE06 puts the conduction bottom at zone-boundary point k = (0, 0.5, 0.5), so the electrons' masses may differ from these.", "The gap of these bands, 1.60 eV, is well under HSE06's, 2.92, but HSE06 can overstate the gaps of such compounds, so either may be the nearer.", "The remaining notes are on the crystal's structure and ground state.", "Its volume ends 6% smaller than in the measured structure from which it began. The calculation leaves out thermal and zero-point expansion.", "The magnetic order is undecided, since the lowest states are too close to rank with confidence."], "on_the_method": {"known_error": "We have no test on magnets or on crystals of molecules or on bands as narrow as its electrons' and holes', whose masses depend strongly on the functional, and whose real carriers often hop as small polarons."}}, "run_times": {"this_property": ["r²SCAN+rVV10 single point with band energies, 5 runs (64 atoms, 60 k-points, spin-polarised): from 76 s (bands at 51 k-points) to 11 min (bands at 320 k-points) on 16 vCPUs, summing to 22 min.", "BoltzTraP2, band interpolation and Boltzmann transport (64 atoms, 10 bands, 306 irreducible k-points): 4 s on 4 vCPUs (AMD EPYC).", "Together these used 5.9 vCPU-hours."]}}